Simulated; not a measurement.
{"fragment": "SiHI2", "formula": "SiHI2", "covered_by": "Cl*, 10 in the cell, or 6.3 a nm²", "face": "PtSi(011)", "about": "Part of a network of reactions for the thermal atomic layer deposition of PtSi on itself. The slab was cut from the crystal at rev-vdW-DF2's lattice (a = 5.657, b = 3.626, c = 5.967 Å), and is 8.2 Å thick, with its lowest 50% of atoms held and Si outermost. In rev-vdW-DF2 it had the lowest surface energy of 37 endings of 9 low-index faces that aren't polar, each in its smallest cell, at chemical potentials midway between those of the film's equilibria with its two neighbouring solids. In rev-vdW-DF2's tests of this slab with Cl, CO and an adatom, a finer k-mesh than the energies' moved an energy of adsorption by up to 0.02 eV (1.4%), and more held layers by 0.11 eV (9.7%), where the percentages are of those energies' mean size.", "method": "Plane-wave PAW DFT in our DFT code. rev-vdW-DF2 made the structures and vibrations, from starts that learned potentials proposed, and r²SCAN+rVV10, optB88-vdW and RPBE are single points on those structures. optB88-vdW is close kin to rev-vdW-DF2, so their agreement shows little. RPBE has no dispersion, so it binds large fragments too weakly, to the slab and to each other. A star marks what is adsorbed. Energies are electronic, with no zero-point energy unless they say so. PET-MAD ran with D3 dispersion. The slab is Pt48Si48, with its lowest 48 atoms held, in a cell of 1.58 nm² by 25 Å, with a dipole correction. Its k-mesh is 2×2 shifted for structures and 2×2 shifted for energies, which are extrapolated from a Gaussian smearing of 0.2 eV. Each energy had a search for lower electronic states. rev-vdW-DF2's also tested for a magnet, and the other methods have spin only where it found one. In a bond or a structure the slab's atoms are marked (s) and the layer's (l), and z is from the slab's highest atom under the layer alone. Atoms count as bonded within 1.22 times the sum of their covalent radii plus 0.1 Å, and hollows of different stacking aren't told apart. Wavenumbers are with the slab held still, so by the reduced mass the stretch of a bond to one of its atoms is too low, by up to about half where that atom is much the lighter. The layer is held still too, so the stretch of a heavy atom's bond to one of its light atoms can be several times too low. The layer's copies are spectators, and whatever the equation names is added to them. Every structure has that same count, which stay whole on the slab but are arranged anew, and its energy is taken against the layer alone, as its own search arranged it, which needn't be the lowest way. What is added can squeeze the spectators into the rest of a small cell, which can cost more than on a wide face at this coverage. Only a metal atom that is added, bare or in a complex, may bond to spectators, and not if one of its ligands is their like. Any other bond to one counts as another species, and so as another step. Whether such a layer would form, or last at a process's temperature, isn't tested here.", "the_layer_alone_in_rev-vdW-DF2": {"copies_by_their_bonds": {"Cl to 1 Si": 8, "Cl to 1 Pt and 1 Si": 2}}, "known_errors": ["Against 9 binding energies of H, O and small molecules on Ru, Rh and Ir, derived from measurements, the mean absolute error was 0.33 eV (29% of the mean size) in rev-vdW-DF2, 0.49 (43%) in r²SCAN+rVV10, 0.33 (29%) in optB88-vdW and 0.29 (25%) in RPBE. In rev-vdW-DF2, all of them were too strong. RPBE's error is mostly that of NH₃ and two alkanes, which it binds too weakly or not at all. In rev-vdW-DF2, 7 differences between them of over 0.2 eV (0.61 on average) were 25% off, and 100% had the right sign. So rev-vdW-DF2 missed our pass mark (0.2 eV and 25%, with differences under 50% off and 85% right in sign). Trends between faces are barely tested. No measured case had a halogen, a precursor or a large ligand, or was on Mo or a compound.", "That check is of clean faces. Among spectators only two values were checked, water's binding among O on Ru and CO's barrier to burning among O on Rh (with 0.44 of a layer, against the measured 0.5), and the mean absolute error was 0.18 eV (20% of the mean size) in rev-vdW-DF2, 0.33 (37%) in r²SCAN+rVV10, 0.18 (21%) in optB88-vdW and 0.27 (30%) in RPBE. These are too few for a pass.", "A lower arrangement may exist. A fragment that is no step's reactant has seldom had such a start.", "Of 161 random states and tops on covered faces, a search twice as long from another seed found one lower by over 0.1 eV for 29 (18%), by 1.12 eV at most, and only a higher one for 25. It found one for 1 of the 2 that had none.", "In 14 random cases with no spin in the narrower cells, VASP's r²SCAN+rVV10 gave the saddles' heights over their two ends within 0.008 eV of this program's on average (1.0% of their mean size), and 0.04 eV at worst."], "search": "The learned potential PET-MAD relaxed 120 starts, and then 64 changes to the lowest. Some were set aside, as a spectator rose out of contact with the slab (29 starts); it bonded to a spectator (11 starts); it broke up (5 starts). Another learned potential relaxed the lowest again. DFT relaxed 5 of the proposed structures.", "reaction": "2 HI(g) + SiH4(g) → SiHI2* + 2.5 H2(g)", "its_energy_eV": {"covered": {"rev-vdW-DF2": -1.35, "r²SCAN+rVV10": -1.45, "optB88-vdW": -1.46, "RPBE": 0.47, "range": "1.93 eV, 163% of their mean size (0.11 eV without RPBE)", "signs": "differ, but only by RPBE's"}, "clean": {"rev-vdW-DF2": -2.64, "r²SCAN+rVV10": -2.86, "optB88-vdW": -2.72, "RPBE": -1.85}}, "rise_from_the_clean_face_eV": {"rev-vdW-DF2": 1.3, "r²SCAN+rVV10": 1.41, "optB88-vdW": 1.26, "RPBE": 2.33, "range": "1.07 eV, 68% of their mean size (0.15 eV without RPBE)", "signs": "agree"}, "in_rev-vdW-DF2": {"bonded": "Si to 1 Pt", "bonded_on_the_clean_face": "Si to 1 Si", "bonds_to_the_slab_Å": {"Si2–Pt(s)": [2.42]}, "own_bonds_Å": {"I1–Si2": 2.48, "Si2–H3": 1.48, "Si2–I4": 2.49}, "bader_charge_e": 0.27, "bader_charges_e": {"I1": -0.45, "Si2": 1.76, "H3": -0.61, "I4": -0.44}, "work_function_eV": {"the_layer_alone": 5.53, "with_it": 5.58}, "wavenumbers_cm-1": "36 44 53 67 75 106 223 349 365 699 779 2195", "to_the_nearest_spectators_Å": ["Si2–Cl(l) 3.30", "I1–Cl(l) 3.47", "Si2–Cl(l) 3.52"], "structure_Å": "I1 0.00 0.00 2.54; Si2 1.64 1.57 1.56; H3 2.83 1.19 2.36; I4 1.15 3.86 2.40; Pt(s) 2.10 1.45 -0.81; Cl(l) 4.63 2.97 1.72; Cl(l) -2.27 2.46 1.63; Cl(l) 3.58 -1.36 1.50"}, "run_times": ["a search for a fragment's layers with the learned potential PET-MAD (120 atoms): 2,849 s on 16 vCPUs (AMD EPYC).", "anneals by molecular dynamics, and relaxations with a learned potential, and not DFT (106 atoms): 111 s on one shared H100.", "relaxations with a learned potential, and not DFT, 2 runs (106 to 110 atoms): 1 s each on one shared H100.", "rev-vdW-DF2 relaxation of a slab in our DFT code, 10 runs (106 to 110 atoms): 107 to 470 s each on 16 vCPUs (AMD EPYC, Intel Xeon).", "rev-vdW-DF2 single point on a slab in our DFT code, with a search for lower electronic states, 3 runs (106 to 110 atoms): 44 to 755 s each on 16 vCPUs (AMD EPYC, Intel Xeon).", "a search for a fragment's poses with the learned potential PET-MAD (100 atoms): 682 s on 16 vCPUs (AMD EPYC).", "a search for a fragment's poses among spectators with the learned potential PET-MAD (110 atoms): 689 s on 16 vCPUs (AMD EPYC).", "r²SCAN+rVV10 single point on a slab in our DFT code, with a search for lower electronic states, 2 runs (106 to 110 atoms): 267 to 430 s each on 16 vCPUs (AMD EPYC, Intel Xeon).", "optB88-vdW single point on a slab in our DFT code, with a search for lower electronic states, 2 runs (106 to 110 atoms): 40 to 69 s each on 16 vCPUs (AMD EPYC).", "RPBE single point on a slab in our DFT code, with a search for lower electronic states, 2 runs (106 to 110 atoms): 41 to 71 s each on 16 vCPUs (AMD EPYC, Intel Xeon).", "rev-vdW-DF2 force constants of an adsorbate by finite differences in our DFT code (110 atoms): 399 s on 16 vCPUs (AMD EPYC)."]}